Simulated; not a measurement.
{"formula": "CaSnF6", "space_group": "R-3", "property": "Seebeck coefficient against doping and temperature", "of": {"carriers": "electrons"}, "method": {"name": "Boltzmann equation at a constant relaxation time, on HSE06's bands with spin–orbit coupling, as our own script fitted them to its levels and r²SCAN's", "program": "The DFT code and BoltzTraP2 26.3.1", "known_error": "In our only tests with gaps over 1 eV in r²SCAN, on three oxides and TiCoSb, whose gaps reach 2.2 eV, it fell short of all 14 measured coefficients, typically by a third."}, "notes": ["BoltzTraP2 interpolated the bands from 88 k-points that symmetry leaves distinct, and misses further points near the edges by about 1 meV.", "Each mass is that of one parabolic band with as many electrons and the same conductivity or Seebeck coefficient.", "The values without an axis are for grains of all orientations side by side.", "While one sign of carrier conducts, the coefficient depends on how the relaxation time changes with energy, and not on its length. The second set of values has scattering in proportion to the density of states, which in doped crystals missed measurements by more, nearly always falling short, and sometimes had the wrong sign.", "The highest power factor is sought among the dopings of 10¹⁷ to 10²¹ per cm³ that give the coefficient the carriers' own sign, and leave the Fermi level within 0.5 eV of the gap.", "Doping only moves the Fermi level in the static crystal's bands, which is crude at 10²¹ per cm³. Phonon drag and polarons are left out, and whether the crystal can be so doped or so heated isn't calculated.", "The remaining notes are on the crystal's structure and ground state.", "The gap of a halide in r²SCAN is typically 25 to 35% too narrow, by our tests."], "values": {"net_doping_per_cm3": [1e+18, 1e+19, 1e+20, 1e+21], "seebeck_coefficient_microvolt_per_K": {"300 K": [-449, -255, -94, -22], "600 K": [-540, -343, -160, -44], "900 K": [-593, -396, -206, -65]}, "seebeck_coefficient_with_scattering_by_density_of_states_microvolt_per_K": {"300 K": [-398, -209, -63, -6], "600 K": [-489, -294, -117, -13], "900 K": [-540, -344, -157, -22]}, "seebeck_coefficient_by_axis_microvolt_per_K": {"a": {"300 K": [-449, -256, -94, -22], "600 K": [-540, -343, -160, -44], "900 K": [-594, -396, -206, -65]}, "c": {"300 K": [-449, -255, -94, -22], "600 K": [-540, -343, -160, -44], "900 K": [-593, -396, -206, -64]}}, "conductivity_over_relaxation_time_1e18_per_ohm_m_s": {"300 K": [0.039, 0.39, 3.7, 30], "600 K": [0.037, 0.37, 3.6, 29], "900 K": [0.036, 0.36, 3.5, 28]}, "conductivity_over_relaxation_time_by_axis_1e18_per_ohm_m_s": {"a": {"300 K": [0.038, 0.38, 3.7, 29], "600 K": [0.037, 0.37, 3.6, 29], "900 K": [0.035, 0.35, 3.4, 28]}, "c": {"300 K": [0.04, 0.39, 3.8, 30], "600 K": [0.038, 0.38, 3.7, 30], "900 K": [0.036, 0.36, 3.6, 29]}}, "fermi_level_above_the_conduction_band_bottom_eV": {"300 K": [-0.07, 0.0, 0.1, 0.45], "600 K": [-0.19, -0.07, 0.08, 0.44], "900 K": [-0.34, -0.16, 0.04, 0.43]}, "conductivity_mass_in_electron_masses": {"300 K": [0.73, 0.73, 0.75, 0.95], "600 K": [0.76, 0.76, 0.78, 0.97], "900 K": [0.79, 0.79, 0.81, 1.0]}, "seebeck_mass_in_electron_masses": {"300 K": [0.71, 0.71, 0.72, 0.74], "600 K": [0.72, 0.72, 0.72, 0.74], "900 K": [0.72, 0.72, 0.73, 0.73]}, "highest_power_factor_over_relaxation_time_1e10_W_per_m_K2_s": {"300 K": 3.5, "600 K": 9.4, "900 K": 16}, "doping_at_that_power_factor_per_cm3": {"300 K": 5e+19, "600 K": 1e+20, "900 K": 2e+20}, "seebeck_coefficient_at_that_power_factor_microvolt_per_K": {"300 K": -130, "600 K": -137, "900 K": -142}, "gap_of_these_bands_eV": 8.14}, "structure": {"cell": {"a": 5.678, "c": 14.707}, "sites": [["Ca", "3a", 0, 0, 0], ["Sn", "3b", 0, 0, 0.5], ["F", "18f", 0.0237, 0.4214, 0.2442]], "relaxed_in": "r²SCAN", "starting_structure": "a calculated one from the Materials Project"}, "ground_state": {"method": "r²SCAN", "program": "dft", "energy_above_hull_meV_per_atom": 0, "magnetic_order": "none"}, "notes_on_the_results": {"notes": ["The bands are r²SCAN's, corrected by a fit to HSE06's own levels at 49 k-points. Near the edges the fit misses a point that is left out of it by about 2 meV, on average.", "The bands have a gap of 8.14 eV, against a gap of 6.69 eV in r²SCAN with spin–orbit coupling.", "Within 0.3 eV of their bottom, the conduction bands have minima at Γ (one valley)."]}, "run_times": {"this_property": ["r²SCAN+SOC single point with band energies, 2 runs (8 atoms, 4×4×4 k-mesh): 12 s (bands at 52 k-points) and 13 s (bands at 60 k-points) on 16 vCPUs (AMD EPYC).", "r²SCAN+SOC single point with band energies (8 atoms, 4×4×4 k-mesh, bands at 10 k-points): 15 s on 4 vCPUs (AMD EPYC).", "Gaussian-process model of a hybrid's correction to the bands, 3 runs: 1 to 2 s each on 4 vCPUs (AMD EPYC), summing to 5 s.", "HSE06+SOC single point with band energies, 2 runs (8 atoms, 50 k-points, light settings): 65 s (bands at 17 k-points) and 69 s (bands at 22 k-points) on 16 vCPUs (AMD EPYC).", "BoltzTraP2, band interpolation and Boltzmann transport (8 atoms, 14 bands, 88 irreducible k-points): 7 s on 4 vCPUs (AMD EPYC).", "BoltzTraP2, band interpolation and search for valleys (8 atoms, 14 bands, 88 irreducible k-points): 2 s on 4 vCPUs (AMD EPYC).", "Together these used 44 vCPU-minutes."]}}